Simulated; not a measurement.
{"formula": "Zr5Mn", "space_group": "Cmmm", "property": "Bader charges", "method": {"name": "r²SCAN, with Bader's analysis of the density", "program": "our DFT code", "known_error": "In our tests on over 100 crystals, our DFT code's and VASP's mean charges of an element differed by 0.01 e in the median, and by about 0.3 e at most, in perchlorates, where our DFT code's match a calculation with all the electrons."}, "notes": ["Sites are numbered by element in the order of the structure's list, and are given only where an element's atoms differ by 0.05 e or more.", "A Bader charge is not an oxidation state: in a salt it's usually smaller, and in an alloy it also counts how the atoms share the space.", "Our own script averages the atoms' charges, and gives any maximum of the density on a bond between two like atoms of a non-metal or metalloid to those atoms.", "Electrons between the atoms, as in an electride, count as an atom's unless the density has a maximum there."], "structure": {"cell": {"a": 4.963, "b": 15.427, "c": 3.3}, "sites": [["Zr", "2a", 0, 0, 0], ["Zr", "4i", 0, 0.3696, 0], ["Zr", "4j", 0, 0.1839, 0.5], ["Mn", "2c", 0.5, 0, 0.5]], "relaxed_in": "r²SCAN", "starting_structure": "a calculated one from the Alexandria database"}, "values": {"mean_charges_e": {"Zr": 0.35, "Mn": -1.74}, "charges_of_unlike_sites_e": {"Zr1": 0.95, "Zr2": 0.37, "Zr3": 0.03}, "mean_basin_volumes_Å3": {"Zr": 20.8, "Mn": 22.1}}, "ground_state": {"method": "r²SCAN", "program": "our DFT code", "energy_above_hull_meV_per_atom": 114, "magnetic_order": "none"}, "run_times": {"this_property": ["Our DFT code, r²SCAN single point with Bader charges (6 atoms, 720 k-points): 33 s on 4 vCPUs (AMD EPYC)."]}}